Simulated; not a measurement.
{"formula": "La(CO3)F", "space_group": "P-62m", "property": "shifts of the vibrations at Γ with pressure", "method": {"name": "harmonic modes at Γ, from force constants by perturbation theory in r²SCAN, in cells with 2% less and more volume, with the shape and atoms relaxed", "program": "The DFT code, with our own scripts for the modes and their slopes", "known_error": "In our tests on 14 insulators without moments, half of 62 measured slopes, all under 10 cm⁻¹ per GPa, were met within 0.4, and nine in ten within 1.1."}, "notes": ["A Grüneisen parameter is −d ln ν/d ln V, and a slope is that times the frequency over the bulk modulus, both at zero pressure and 0 K.", "In our tests, two codes' Grüneisen parameters differed by up to 0.15 for lines above 170 cm⁻¹, and mostly by up to 0.4 for those from 90 to 150, and none under 90 was compared. For a line near 90 cm⁻¹ that pressure softens fast, they were −5.9 and −4.4.", "Polar modes are taken at their transverse frequencies.", "The remaining notes are on the crystal's structure and ground state.", "The gap in r²SCAN is typically 20 to 30% too narrow, by our tests."], "caution": "Some of these results are doubtful; see the notes after them.", "values": {"highest_mode_slope_cm-1_per_GPa": 4.9, "highest_mode_gruneisen_parameter": 0.38, "least_gruneisen_parameter_of_modes_from_50_cm-1": -2.5, "modes": [{"frequency_cm-1": 55, "symmetry": "E″", "allowed_in": "Raman", "gruneisen_parameter": 6.2, "slope_cm-1_per_GPa": 3.0, "kinetic_energy_and_motion": "La 73%, O 27%"}, {"frequency_cm-1": 72, "symmetry": "A2″", "allowed_in": "infrared", "gruneisen_parameter": -2.5, "slope_cm-1_per_GPa": -1.6, "kinetic_energy_and_motion": "O 61%, F 35%; turns CO₃ groups"}, {"frequency_cm-1": 104, "symmetry": "A1″", "allowed_in": "neither Raman nor infrared", "gruneisen_parameter": -2.4, "slope_cm-1_per_GPa": -2.2, "kinetic_energy_and_motion": "F 78%, O 22%"}, {"frequency_cm-1": 107, "symmetry": "A2′", "allowed_in": "neither Raman nor infrared", "gruneisen_parameter": -2.0, "slope_cm-1_per_GPa": -1.9, "kinetic_energy_and_motion": "O 90%; turns CO₃ groups"}, {"frequency_cm-1": 132, "symmetry": "E′", "allowed_in": "Raman and infrared", "gruneisen_parameter": 1.1, "slope_cm-1_per_GPa": 1.3, "kinetic_energy_and_motion": "O 48%, La 42%"}, {"frequency_cm-1": 135, "symmetry": "E″", "allowed_in": "Raman", "gruneisen_parameter": 1.6, "slope_cm-1_per_GPa": 1.9, "kinetic_energy_and_motion": "O 78%, La 16%"}, {"frequency_cm-1": 139, "symmetry": "A1′", "allowed_in": "Raman", "gruneisen_parameter": 3.3, "slope_cm-1_per_GPa": 4.0, "kinetic_energy_and_motion": "O 58%, La 30%; shifts CO₃ groups"}, {"frequency_cm-1": 145, "symmetry": "E′", "allowed_in": "Raman and infrared", "gruneisen_parameter": 3.5, "slope_cm-1_per_GPa": 4.5, "kinetic_energy_and_motion": "O 56%, La 29%; shifts CO₃ groups"}, {"frequency_cm-1": 162, "symmetry": "E′", "allowed_in": "Raman and infrared", "gruneisen_parameter": 2.2, "slope_cm-1_per_GPa": 3.1, "kinetic_energy_and_motion": "La 47%, O 36%"}, {"frequency_cm-1": 167, "symmetry": "A2′", "allowed_in": "neither Raman nor infrared", "gruneisen_parameter": 3.2, "slope_cm-1_per_GPa": 4.7, "kinetic_energy_and_motion": "La 83%, O 16%"}, {"frequency_cm-1": 176, "symmetry": "A2″", "allowed_in": "infrared", "gruneisen_parameter": -0.5, "slope_cm-1_per_GPa": -0.8, "kinetic_energy_and_motion": "F 84%"}, {"frequency_cm-1": 190, "symmetry": "A1′", "allowed_in": "Raman", "gruneisen_parameter": 1.01, "slope_cm-1_per_GPa": 1.7, "kinetic_energy_and_motion": "La 70%, O 24%"}, {"frequency_cm-1": 190, "symmetry": "A2″", "allowed_in": "infrared", "gruneisen_parameter": 1.46, "slope_cm-1_per_GPa": 2.5, "kinetic_energy_and_motion": "F 40%, O 39%"}, {"frequency_cm-1": 198, "symmetry": "E′", "allowed_in": "Raman and infrared", "gruneisen_parameter": 1.61, "slope_cm-1_per_GPa": 2.8, "kinetic_energy_and_motion": "O 73%; turns CO₃ groups"}, {"frequency_cm-1": 220, "symmetry": "A2′", "allowed_in": "neither Raman nor infrared", "gruneisen_parameter": 1.71, "slope_cm-1_per_GPa": 3.3, "kinetic_energy_and_motion": "O 71%, C 21%; shifts CO₃ groups"}, {"frequency_cm-1": 232, "symmetry": "E″", "allowed_in": "Raman", "gruneisen_parameter": 2.67, "slope_cm-1_per_GPa": 5.5, "kinetic_energy_and_motion": "O 80%"}, {"frequency_cm-1": 253, "symmetry": "E″", "allowed_in": "Raman", "gruneisen_parameter": 1.84, "slope_cm-1_per_GPa": 4.2, "kinetic_energy_and_motion": "O 97%; turns CO₃ groups"}, {"frequency_cm-1": 259, "symmetry": "A2″", "allowed_in": "infrared", "gruneisen_parameter": 2.28, "slope_cm-1_per_GPa": 5.2, "kinetic_energy_and_motion": "O 55%, F 32%"}, {"frequency_cm-1": 286, "symmetry": "A1″", "allowed_in": "neither Raman nor infrared", "gruneisen_parameter": 1.22, "slope_cm-1_per_GPa": 3.1, "kinetic_energy_and_motion": "O 78%, F 22%; turns CO₃ groups"}, {"frequency_cm-1": 317, "symmetry": "E′", "allowed_in": "Raman and infrared", "gruneisen_parameter": 2.52, "slope_cm-1_per_GPa": 7.1, "kinetic_energy_and_motion": "F 96%; stretches La–F"}, {"frequency_cm-1": 348, "symmetry": "E′", "allowed_in": "Raman and infrared", "gruneisen_parameter": 2.24, "slope_cm-1_per_GPa": 7.0, "kinetic_energy_and_motion": "F 86%; stretches La–F"}, {"frequency_cm-1": 399, "symmetry": "E′", "allowed_in": "Raman and infrared", "gruneisen_parameter": 1.9, "slope_cm-1_per_GPa": 6.7, "kinetic_energy_and_motion": "F 83%; stretches La–F"}, {"frequency_cm-1": 665, "symmetry": "E′", "allowed_in": "Raman and infrared", "gruneisen_parameter": 0.2, "slope_cm-1_per_GPa": 1.2, "kinetic_energy_and_motion": "O 91%; bends CO₃ groups"}, {"frequency_cm-1": 678, "symmetry": "A1′", "allowed_in": "Raman", "gruneisen_parameter": 0.23, "slope_cm-1_per_GPa": 1.4, "kinetic_energy_and_motion": "O 91%; bends CO₃ groups"}, {"frequency_cm-1": 727, "symmetry": "E″", "allowed_in": "Raman", "gruneisen_parameter": 0.33, "slope_cm-1_per_GPa": 2.1, "kinetic_energy_and_motion": "O 93%; bends CO₃ groups"}, {"frequency_cm-1": 731, "symmetry": "A2″", "allowed_in": "infrared", "gruneisen_parameter": 0.34, "slope_cm-1_per_GPa": 2.2, "kinetic_energy_and_motion": "O 93%; bends CO₃ groups"}, {"frequency_cm-1": 854, "symmetry": "E′", "allowed_in": "Raman and infrared", "gruneisen_parameter": -0.03, "slope_cm-1_per_GPa": -0.2, "kinetic_energy_and_motion": "C 78%, O 22%; bends CO₃ groups"}, {"frequency_cm-1": 863, "symmetry": "A2′", "allowed_in": "neither Raman nor infrared", "gruneisen_parameter": -0.02, "slope_cm-1_per_GPa": -0.1, "kinetic_energy_and_motion": "C 77%, O 23%; bends CO₃ groups"}, {"frequency_cm-1": 1103, "symmetry": "A1′", "allowed_in": "Raman", "gruneisen_parameter": 0.33, "slope_cm-1_per_GPa": 3.2, "kinetic_energy_and_motion": "O 99%; stretches C–O symmetrically"}, {"frequency_cm-1": 1105, "symmetry": "E′", "allowed_in": "Raman and infrared", "gruneisen_parameter": 0.34, "slope_cm-1_per_GPa": 3.3, "kinetic_energy_and_motion": "O 100%; stretches C–O symmetrically"}, {"frequency_cm-1": 1401, "symmetry": "A1′", "allowed_in": "Raman", "gruneisen_parameter": 0.33, "slope_cm-1_per_GPa": 4.1, "kinetic_energy_and_motion": "C 72%, O 28%; stretches C–O antisymmetrically"}, {"frequency_cm-1": 1457, "symmetry": "E′", "allowed_in": "Raman and infrared", "gruneisen_parameter": 0.32, "slope_cm-1_per_GPa": 4.2, "kinetic_energy_and_motion": "C 72%, O 28%; stretches C–O antisymmetrically"}, {"frequency_cm-1": 1463, "symmetry": "E″", "allowed_in": "Raman", "gruneisen_parameter": 0.38, "slope_cm-1_per_GPa": 5.0, "kinetic_energy_and_motion": "C 75%, O 25%; stretches C–O antisymmetrically"}, {"frequency_cm-1": 1466, "symmetry": "A2″", "allowed_in": "infrared", "gruneisen_parameter": 0.38, "slope_cm-1_per_GPa": 4.9, "kinetic_energy_and_motion": "C 75%, O 25%; stretches C–O antisymmetrically"}], "bulk_modulus_GPa": 112, "percent_change_of_axes_for_1_percent_of_volume": {"a": 0.38, "c": 0.25}}, "measured": ["Measured on LaCO3F (hexagonal bastnäsite, P-62c): bulk modulus 105 GPa (single crystal, 300 K, single-crystal XRD in diamond anvil cell).", "Measured on LaCO3F (bastnäsite, P-62c): bulk modulus 105 GPa (single crystal, 298 K, third-order Birch-Murnaghan fit, diamond anvil cell XRD)."], "structure": {"cell": {"a": 7.254, "c": 4.922}, "sites": [["La", "3f", 0.3271, 0, 0], ["C", "3g", 0.6015, 0, 0.5], ["O", "3g", 0.4231, 0, 0.5], ["O", "6i", 0.6853, 0, 0.2715], ["F", "1a", 0, 0, 0], ["F", "2c", "1/3", "2/3", 0]], "relaxed_in": "r²SCAN", "starting_structure": "a calculated one from the Materials Project"}, "ground_state": {"method": "r²SCAN", "program": "dft", "energy_above_hull_meV_per_atom": 0, "magnetic_order": "none"}, "notes_on_the_results": {"notes": ["Its harmonic spectrum, by frozen waves, has a mode of 38i cm⁻¹ at A, so the crystal may distort at 0 K, and all of this is for the undistorted structure."]}, "run_times": {"this_property": ["r²SCAN relaxation in a fixed cell, 5 runs (18 atoms, 200 k-points): from 6 s (2 steps) to 10 s (4 steps) on 16 vCPUs (AMD EPYC), summing to 44 s.", "r²SCAN DFPT Γ-point phonons with their ground state, 3 runs (18 atoms, 80 k-points): 24 to 25 s each on 16 vCPUs (AMD EPYC), summing to 73 s.", "Together these used 31 vCPU-minutes."]}}